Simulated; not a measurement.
{"title": "Br₂ breaking the Ge–Ge back bond of (*Ge)(*GeH)₂GeH, on Ge(110), with one H on each top Ge atom", "sort": "cleavage of a back bond", "process": "chemical etching, by neutral molecules or atoms in a vacuum, with no ions, light or solvent", "equation": "(*Ge)(*GeH)₂GeH + Br₂(g) → (*GeH)₂GeHBr + *GeBr", "notation": "A star marks an atom that is bound to the rest of the solid, a dot a dangling bond, and (g) one molecule or atom in the gas.", "surface": "Ge(110), with one H on each top Ge atom.", "molecules": ["Br₂, bromine"], "series": [{"series": "A molecule breaks one of a surface atom's bonds (the proton's relay: none; the surface: Ge(110), with one H on each top Ge atom; the site: 1; the bond: to *Ge (a back bond); the atom's end groups: H; the atom's bonds to the solid: 3)", "what_changes": "the etchant", "here": "Br₂"}, {"series": "A molecule breaks one of a surface atom's bonds (the etchant: Br₂; the proton's relay: none; the surface: Ge(110), with one H on each top Ge atom; the site: 1; the atom's end groups: H; the atom's bonds to the solid: 3; the kind of bond: one to the solid)", "what_changes": "the bond", "here": "to *Ge (a back bond)"}, {"series": "A molecule breaks one of a surface atom's bonds (the etchant: Br₂; the proton's relay: none; the surface: Ge(110), with one H on each top Ge atom; the site: 1; the bond: to *Ge (a back bond); the atom's bonds to the solid: 3)", "what_changes": "the atom's end groups", "here": "H"}, {"series": "A molecule breaks one of a surface atom's bonds (the etchant: Br₂; the proton's relay: none; the atom's end groups: H; the atom's bonds to the solid: 3; the kind of bond: one to the solid)", "what_changes": "the surface and its site, and where an atom has unlike bonds the one that breaks", "here": "Ge(110), with one H on each top Ge atom; site 1; (*Ge)(*GeH)₂GeH; bond to *Ge (a back bond)"}], "method": {"slab": "The slab was cut from the bulk crystal, with 5 atomic layers and an H-capped back. The lowest layer and its H are held. For this record DFT relaxed all but the 24 held atoms of the slab's 84 (Ge₆₀H₂₄), in a periodic cell of 12.00 by 11.31 Å at 90° (1.36 nm²) that is 25 Å high. The cell's sides and the held atoms' places were set beforehand, with our DFT code, another plane-wave PAW code.", "dft": "Plane-wave PAW DFT in VASP 6.6.1, with a cutoff of 500 eV, a 2×2 mesh of k-points shifted from Γ by 0.5 and 0.5 of a step, Gaussian smearing of 0.01 eV and a dipole correction. Each gas is one molecule in a box, at the same cutoff. The PAW datasets are VASP's Br_GW, Ge_GW, Ge_d and H_GW, whose projectors are applied in real space on slabs. Of an element's two, the one with the d shell as valence is for its atoms in the bonds that the search named, those that leave, those bound to N, O or F before the step, and a gas's. Structures were converged on r²SCAN+rVV10's own forces, to 0.03 eV/Å unless a doubt says otherwise, by our optimiser, in which a learned potential only chooses the next point. Each energy is then a single point from a fresh start, with its total moment held at a whole number. Where a closed shell on a slab had orbitals that polarise easily, or a narrow gap, a start with opposed moments was tried too, and a triplet if that won, if the gap was narrow or, in r²SCAN+rVV10, if one atom had filled and empty levels close together. A molecule with a small gap was tried at other total moments. Other methods began from r²SCAN+rVV10's moments, and on a slab kept an open shell's total. The lowest state is given, and that search can miss a lower one. The values in HSE06-D3(BJ), rev-vdW-DF2 and RPBE are such single points on r²SCAN+rVV10's structures, and not those methods' own minima or saddles. RPBE has no dispersion term, so can put a state that dispersion binds, as it does a large adsorbed molecule, far too high. Short launches in RPBE start each run, seed its spins, and print the charges of r²SCAN+rVV10's orbitals, which they then hold still. Their energies and forces, of which VASP can warn, aren't used. HSE06's exact exchange is on VASP's coarser grid (PRECFOCK = Fast), which by an estimate puts about 1% of such cases off by 0.02 to 0.05 eV, or over 10% of a small value.", "search": "Paths were searched with the potential PET-MAD (PET-MAD-S 1.6, learned from r²SCAN without spin), with D3(BJ) added. From 1 choice of reacting atoms it relaxed 80 poses with the bonds half made, tried to climb from 16 of them to saddles, and drove the bonds from 26 other starts, and found 0 paths. A path, or another reaction altogether, may exist. Beside those counts, a second search from 35 new starts, with another learned potential, offered DFT no further path. Paths that begin after some other reaction were refused. Products with no other broken bond were also sought from every side of the bond. A further try sought open lines along which to lead the etchant to the bond, but none looked promising in PET-MAD, so DFT followed none.", "zero_point_terms": "They are harmonic, from the vibrations of 12 atoms at and around the reacting bonds, with all the others held. DFT's are from central differences of 0.03 Å, which soften the turning of an X–H, so that a free H₂'s or HF's reads up to about 200i cm⁻¹. "}, "known_errors": ["Where 17 saddles from the same search were set against experiments, mostly for small molecules on silicon and metals, r²SCAN+rVV10's energy from the gas was off by 0.38 eV on average (70% of their mean size), and too low in 16. Against seven measured activation energies of eliminations from silanes, halodisilanes and germanes in the gas, r²SCAN+rVV10 with zero-point terms was off by 0.18 eV on average (8%), and missed our mark on the changes between like reactions (0.28 eV off, or about 100% of their mean size). On those molecules ωB97M-V (7%) and CCSD(T) (5%) met our marks. The highest step of one atom's removal didn't predict the measured activation energies of eight whole etches of Si and SiO₂, and missed our mark. Three of those, all by halogens or their atoms, had a stage for which no path to a stable product was found, and the other five were off by 0.8 eV on average (about 80%). These checks, and any counts of repeated searches, are from calculations in our DFT code, another code. The quickest 26 of 28 steps that were searched afresh in both codes had the same sort of outcome, though in one a search found only a part of the path. Their r²SCAN+rVV10 barriers and other energies differed by a mean 0.018 eV (under 2%), and by at most 0.05 eV but for two reaction energies (0.13 and 0.28 eV), whose searches probably found different products. The other 2 weren't compared.", "In a random 44 steps with a whole barrier, a harder search from another seed moved that by a mean 0.04 eV (3%), and lowered no highest saddle by over 0.05 eV, but in two it found only a barrier 0.3 or 0.5 eV (5 or 48%) higher. Of eight with a partial or stray path, it lowered one by 1.05 eV (75% of those barriers' mean). Of 11 with no barrier, it gave a saddle in one. ", "Energies are electronic ones, extrapolated to no smearing, with no zero-point, thermal or entropy terms and no spin–orbit coupling. They hold for this slab and coverage, and the slab's size wasn't varied for this case."], "doubts": ["In this step both of the molecule's halves form new bonds. A step in which one atom is taken and the rest escapes as a radical wasn't searched, and may be easier."], "reacting_bonds": {"mechanism_searched": "The reacting Ge atom gains Br, and the Ge atom from which it parts gains Br.", "where_the_product's_search_began": "directly", "bonds_to_form": ["Ge49–Br85", "Ge45–Br86"], "bonds_to_break": ["Br85–Br86", "Ge49–Ge45"]}, "outcome": "No path for this step was found, so the barrier is unknown. The search ended thus: “The search with the potential found no path.” The product is the lowest that a separate search with the potential found, relaxed by DFT.", "values": [{"quantity": "barrier", "definition": "No path was found.", "eV": null}, {"quantity": "reaction energy", "definition": "The energy of the surface after the step less that of the reactants apart. It's negative where the step releases energy.", "eV": {"r²SCAN+rVV10": -1.59, "HSE06-D3(BJ)": -1.64, "rev-vdW-DF2": -1.57, "RPBE": -0.8}, "agreement": "The slab's 3 methods with dispersion agree on the sign, and span 0.07 eV, or 4% of r²SCAN+rVV10's value. RPBE, without dispersion, has the same sign as r²SCAN+rVV10.", "zero_point_term_to_add_eV": {"r²SCAN+rVV10": 0.03}}], "states": {"about": "All of these are r²SCAN+rVV10's, unless a key names another method. An atom's number is its place in the cell, and a bonded neighbour is any atom within about 1.3 times the sum of the covalent radii, which at a saddle can be a mere contact. Energies count from the surface before the step, with any arriving gas far away. Stiff vibrations are the harmonic ones above 1300 cm⁻¹, of the atoms around the reacting bonds alone. A slab's gap and edges are those of the whole thin slab at its k-points, surface states and underside included, so they aren't the material's own. Those points omit Γ, so they can overstate even the slab's gap, and serve only to compare states. Where a molecule has no bound empty level, its LUMO is a state of its box. The dipole is the whole cell's, and is positive where its positive end is on top. Bader's charges are left out where their basins were doubtful, and on a slab with covalent bonds between like atoms, where their signs can mislead. Hirshfeld's are on another scale, and are usually several times smaller. ", "in_order": [{"state": "the surface before the step", "is": "a minimum", "lengths_Å": {"Ge49–Ge45": 2.43}, "stiff_vibrations_per_cm": [2040, 2063, 2066], "bonded_neighbours_Å": {"Ge45": "Ge49 2.43, Ge28 2.44, Ge37 2.45, Ge39 2.45", "Ge49": "H73 1.54, Ge55 2.43, Ge57 2.43, Ge45 2.43"}, "hirshfeld_charges_e": {"Ge45": 0.0, "Ge49": 0.06}, "gap_eV": {"r²SCAN+rVV10": 2.13, "HSE06-D3(BJ)": 2.47}, "band_edges_from_the_vacuum_eV": {"r²SCAN+rVV10": {"highest_filled": -4.97, "lowest_empty": -2.84}, "HSE06-D3(BJ)": {"highest_filled": -5.14, "lowest_empty": -2.67}}, "dipole_e_Å": 0.0}, {"state": "the arriving gas", "is": "a molecule of Br₂", "lengths_Å": {"Br85–Br86": 2.29}, "bonded_neighbours_Å": {"Br85": "Br86 2.29", "Br86": "Br85 2.29"}, "hirshfeld_charges_e": {"Br85": 0.0, "Br86": 0.0}, "homo_lumo_gap_eV": {"r²SCAN+rVV10": 2.64, "HSE06-D3(BJ)": 3.7}}, {"state": "the surface after the step", "is": "a minimum", "energy_eV": -1.59, "lengths_Å": {"Ge49–Br85": 2.37, "Ge45–Br86": 2.38, "Br85–Br86": 5.27, "Ge49–Ge45": 4.94}, "stiff_vibrations_per_cm": [2057, 2059, 2082], "bonded_neighbours_Å": {"Ge45": "Br86 2.38, Ge39 2.43, Ge37 2.43, Ge28 2.45", "Ge49": "H73 1.53, Br85 2.37, Br86 2.96, Ge55 2.49, Ge57 2.49", "Br85": "Ge49 2.37", "Br86": "Ge45 2.38, Ge49 2.96"}, "hirshfeld_charges_e": {"Ge45": 0.07, "Ge49": 0.14, "Br85": -0.14, "Br86": -0.03}, "gap_eV": {"r²SCAN+rVV10": 1.93, "HSE06-D3(BJ)": 2.3}, "band_edges_from_the_vacuum_eV": {"r²SCAN+rVV10": {"highest_filled": -5.47, "lowest_empty": -3.54}, "HSE06-D3(BJ)": {"highest_filled": -5.65, "lowest_empty": -3.35}}, "dipole_e_Å": -0.39, "other_bonds_since_the_reactants": "Ge49–Br86 formed"}]}, "structures": {"about": "Positions in Å of the reacting groups and the atoms that hold them, with the vacuum along +z. The minima and saddles are r²SCAN+rVV10's. The slab is periodic in its plane, so two bonded atoms may be printed a cell apart.", "the surface before the step": "Ge28 5.99 1.41 11.23; Ge37 4.00 -1.42 13.24; Ge39 8.00 -1.41 13.24; Ge45 5.99 0.00 13.23; Ge49 5.99 1.42 15.20; Ge55 4.00 2.81 15.21; Ge57 7.99 2.81 15.21; H73 6.00 0.52 16.45", "the surface after the step": "Ge28 6.00 1.45 11.25; Ge37 3.92 -1.51 13.16; Ge39 8.08 -1.51 13.16; Ge45 6.00 -0.27 12.99; Ge49 6.00 2.95 16.74; Ge55 3.86 3.21 15.49; Ge57 8.14 3.21 15.49; H73 6.00 1.72 17.65; Br85 5.99 4.59 18.45; Br86 6.01 0.38 15.28"}, "run_times": ["search for the step's paths with the learned potential PET-MAD and D3(BJ), 2 runs (86 atoms): 1,815 to 4,583 s each on 16 vCPUs (AMD EPYC, Intel Xeon).", "starts for a second search with the learned potential PET-MAD and D3(BJ), 2 runs (86 atoms): 224 to 345 s each on 8 vCPUs (AMD EPYC, Intel Xeon).", "searches for saddles and their ends with a learned potential, and not DFT, 2 runs (86 atoms): 19 to 251 s each on one shared H100.", "search for the lowest product with the learned potential PET-MAD and D3(BJ) (86 atoms): 317 s on 16 vCPUs (AMD EPYC).", "single points on a second search's paths with the learned potential PET-MAD and D3(BJ) (86 atoms): 53 s on 4 vCPUs (Intel Xeon).", "single points of a molecule or a capped cluster in HSE06-D3(BJ), ωB97M-V, r²SCAN+rVV10, in a triple-zeta basis, in PySCF (30 atoms): 325 s on 16 vCPUs (AMD EPYC).", "single points of a molecule or a capped cluster in HSE06-D3(BJ), ωB97M-V, r²SCAN+rVV10, in a triple-zeta basis, in PySCF (2 atoms): 13 s on 8 vCPUs (Intel Xeon).", "single points of a molecule or a capped cluster in HSE06-D3(BJ), ωB97M-V, r²SCAN+rVV10, in a triple-zeta basis, in PySCF, 3 runs (32 atoms): 375 to 412 s each on 32 vCPUs (AMD EPYC).", "search for open lines to the bond with the learned potential PET-MAD and D3(BJ) (86 atoms): 500 s on 16 vCPUs (AMD EPYC).", "search for an intact product with the learned potential PET-MAD and D3(BJ) (86 atoms): 476 s on 16 vCPUs (AMD EPYC)."]}